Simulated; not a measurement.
{"material": "monolayer HfS₂ on Fe(110)", "family": "contacts to monolayer semiconductors", "design": {"channel": "HfS2", "contact": "Fe", "face": null}, "system": "monolayer HfS₂ on Fe(110)", "channel": "HfS₂", "contact": "Fe", "contact_structure": "bcc", "contact_face": "(110)", "method": "One unstrained sheet on a slab of the contact, relaxed in r²SCAN+rVV10 by our DFT code, with 0.1 eV of Gaussian smearing, from a structure that the learned potential PET-MAD had chosen and relaxed. The free sheet's HSE06 band edges, with spin–orbit shifts from r²SCAN in VASP, are placed by the electrostatic potential at the sheet's innermost atoms. The values are the cells' weighted mean.", "check_against_measurements": {"summary": "Against published spectra of 18 monolayers on clean conductors (such as those of Bruix et al.), hole barriers were 0.20 eV off (root mean square, and 0.64 at worst), and the change from one channel to another 0.13 eV off, while three monolayer transistors' electron barriers (Xing et al. and Liu et al.) were 0.16 to 0.63 eV under the calculated ones. The change from one contact to another is much less sure: in those spectra it was 0.23 eV off, no better than predicting no change (0.20), and in devices, mostly of thicker flakes that were calculated as one sheet, it was 0.34 eV off against 0.42, a gain that rests on one laboratory's series, with only 5 of 14 large calculated changes measured at half their size or more. One more measured contact gave no result, as its relaxation didn't settle. A later comparison, with one spectrum each of MoSSe, WSSe, PtTe₂, phosphorene, arsenene and PbI₂ (such as that of Sakano et al.), was worse: their hole barriers were 0.38 eV off (0.73 for phosphorene), and a change of channel 0.41 eV, against 0.73 for predicting none. Beyond those, only the dichalcogenides of Mo and W, PtSe₂, InSe and GaSe were compared. The other properties, the metallic compounds and most of the other contacts weren't.", "properties": {"electron barrier": {"bar": "missed, with an error of 0.23 eV in a change of contact in spectra, against 0.20 for predicting no change, though it met the bar in devices and, over all the spectra, for a change of channel", "least_change_taken_as_resolved": "0.45 eV"}, "hole barrier": {"bar": "missed, with an error of 0.23 eV in a change of contact in spectra, against 0.20 for predicting no change, though it met the bar in devices and, over all the spectra, for a change of channel", "least_change_taken_as_resolved": "0.45 eV"}}, "failed": {"a barrier's change between two contacts, against spectra": "an error in a change of 0.23 eV, against a bar of 0.40 and 0.20 for predicting no change, though it beat that against devices"}}, "limits": "This is an ideal, clean and static contact to an undoped sheet, unlike a metal that is evaporated straight onto one. The free sheet's edges are moved rigidly, which leaves out the contact's screening of the gap and the mixing of their states. Barriers read from transistors can be far lower. Only pure Fe, Co and Ni have spin, and no charge density wave is looked for, though a contact's free top layer can relax into one. The sheet can shift one thin slab's work function by up to about 0.3 eV.", "caution": "Some of these results are doubtful; see the notes after them.", "definitions": "The electron barrier is the sheet's conduction edge less the Fermi level, and the hole barrier the Fermi level less its valence edge. The spacing is between the two facing planes of atoms. The work of separation parts the two without letting either relax.", "free_sheet": {"structure": "1T", "lattice_A": [3.633, 3.633], "ionisation_energy_eV": 6.946, "electron_affinity_eV": 4.893}, "values": {"electron_barrier_eV": 0.341, "hole_barrier_eV": 1.712, "work_function_of_slab_underside_eV": 5.041, "vacuum_level_change_on_adding_sheet_eV": 0.004, "rigid_work_of_separation_J_per_m2": 1.619, "spacing_between_outer_planes_A": 1.954}, "cells": [{"contact_thickness": "5 planes", "contact_strains": [0.0226, -0.0316], "area_A2": 45.73, "weight": 0.5, "values": {"electron_barrier_eV": 0.373, "hole_barrier_eV": 1.68, "work_function_of_slab_underside_eV": 5.047, "vacuum_level_change_on_adding_sheet_eV": 0.03, "rigid_work_of_separation_J_per_m2": 1.591, "spacing_between_outer_planes_A": 1.965}, "largest_force_eV_per_A": 0.036, "structure_from_learned_potential": {"cell_A": [[0.0, 6.293, 0.0], [-7.266, 0.0, 0.0], [0.0, 0.0, 26.132]], "symbols": ["Hf", "S", "S", "Hf", "S", "S", "Hf", "S", "S", "Hf", "S", "S", "Fe", "Fe", "Fe", "Fe", "Fe", "Fe", "Fe", "Fe", "Fe", "Fe", "Fe", "Fe", "Fe", "Fe", "Fe", "Fe", "Fe", "Fe", "Fe", "Fe", "Fe", "Fe", "Fe", "Fe", "Fe", "Fe", "Fe", "Fe", "Fe", "Fe", "Fe", "Fe", "Fe", "Fe", "Fe", "Fe", "Fe", "Fe", "Fe", "Fe"], "positions_A": [[-4.936, -0.057, 17.778], [-5.056, 2.062, 19.119], [-3.177, 1.085, 16.128], [-6.837, 3.071, 17.515], [-6.817, 5.146, 19.034], [-4.895, 4.152, 16.304], [-1.314, -0.04, 17.58], [-1.283, 2.006, 19.076], [0.574, 0.877, 16.148], [-3.169, 3.07, 17.818], [-3.08, 5.221, 19.132], [-1.473, 4.125, 16.166], [0.123, -0.454, 14.214], [-0.609, 3.413, 14.241], [-1.789, 1.024, 14.252], [-2.447, 4.951, 14.229], [-3.602, 2.603, 14.229], [-4.224, 0.265, 14.259], [-5.301, 4.261, 14.194], [-6.165, 1.821, 14.242], [-5.904, 0.393, 12.454], [-6.812, 4.326, 12.454], [-0.454, 1.966, 12.454], [-1.362, 5.9, 12.454], [-2.271, 3.54, 12.454], [-3.179, 1.18, 12.454], [-4.087, 5.113, 12.454], [-4.996, 2.753, 12.454], [-4.542, 0.787, 10.562], [-5.45, 4.72, 10.562], [-6.358, 2.36, 10.562], [0.0, 0.0, 10.562], [-0.908, 3.933, 10.562], [-1.817, 1.573, 10.562], [-2.725, 5.506, 10.562], [-3.633, 3.146, 10.562], [-3.179, 1.18, 8.733], [-4.087, 5.113, 8.733], [-4.996, 2.753, 8.733], [-5.904, 0.393, 8.733], [-6.812, 4.326, 8.733], [-0.454, 1.966, 8.733], [-1.362, 5.9, 8.733], [-2.271, 3.54, 8.733], [-1.817, 1.573, 7.0], [-2.725, 5.506, 7.0], [-3.633, 3.146, 7.0], [-4.542, 0.787, 7.0], [-5.45, 4.72, 7.0], [-6.358, 2.36, 7.0], [0.0, 0.0, 7.0], [-0.908, 3.933, 7.0]]}, "structure_after_dft": {"cell_A": [[0.0, 6.293, 0.0], [-7.266, 0.0, 0.0], [0.0, 0.0, 26.132]], "symbols": ["Hf", "S", "S", "Hf", "S", "S", "Hf", "S", "S", "Hf", "S", "S", "Fe", "Fe", "Fe", "Fe", "Fe", "Fe", "Fe", "Fe", "Fe", "Fe", "Fe", "Fe", "Fe", "Fe", "Fe", "Fe", "Fe", "Fe", "Fe", "Fe", "Fe", "Fe", "Fe", "Fe", "Fe", "Fe", "Fe", "Fe", "Fe", "Fe", "Fe", "Fe", "Fe", "Fe", "Fe", "Fe", "Fe", "Fe", "Fe", "Fe"], "positions_A": [[-5.065, 0.095, 18.057], [-5.2, 2.203, 19.426], [-3.31, 1.282, 16.448], [-6.959, 3.292, 17.784], [-6.932, 5.35, 19.304], [-4.925, 4.258, 16.622], [-1.398, 0.176, 17.798], [-1.369, 2.188, 19.379], [0.51, 1.155, 16.435], [-3.292, 3.294, 18.285], [-3.185, 5.474, 19.456], [-1.698, 4.28, 16.545], [-0.009, -0.001, 14.529], [-0.865, 3.94, 14.487], [-1.8, 1.571, 14.582], [-2.663, 5.52, 14.598], [-3.655, 3.137, 14.629], [-4.569, 0.757, 14.531], [-5.487, 4.69, 14.508], [-6.37, 2.368, 14.516], [-5.904, 0.393, 12.526], [-6.812, 4.326, 12.526], [-0.454, 1.966, 12.526], [-1.362, 5.9, 12.526], [-2.271, 3.54, 12.526], [-3.179, 1.18, 12.526], [-4.087, 5.113, 12.526], [-4.996, 2.753, 12.526], [-4.542, 0.787, 10.506], [-5.45, 4.72, 10.506], [-6.358, 2.36, 10.506], [0.0, 0.0, 10.506], [-0.908, 3.933, 10.506], [-1.817, 1.573, 10.506], [-2.725, 5.506, 10.506], [-3.633, 3.146, 10.506], [-3.179, 1.18, 8.476], [-4.087, 5.113, 8.476], [-4.996, 2.753, 8.476], [-5.904, 0.393, 8.476], [-6.812, 4.326, 8.476], [-0.454, 1.966, 8.476], [-1.362, 5.9, 8.476], [-2.271, 3.54, 8.476], [-1.817, 1.573, 6.479], [-2.725, 5.506, 6.479], [-3.633, 3.146, 6.479], [-4.542, 0.787, 6.479], [-5.45, 4.72, 6.479], [-6.358, 2.36, 6.479], [0.0, 0.0, 6.479], [-0.908, 3.933, 6.479]]}}, {"contact_thickness": "6 planes", "contact_strains": [0.0226, -0.0316], "area_A2": 45.73, "weight": 0.5, "values": {"electron_barrier_eV": 0.309, "hole_barrier_eV": 1.744, "work_function_of_slab_underside_eV": 5.035, "vacuum_level_change_on_adding_sheet_eV": -0.022, "rigid_work_of_separation_J_per_m2": 1.647, "spacing_between_outer_planes_A": 1.943}, "largest_force_eV_per_A": 0.055, "structure_from_learned_potential": {"cell_A": [[0.0, 6.293, 0.0], [-7.266, 0.0, 0.0], [0.0, 0.0, 27.952]], "symbols": ["Hf", "S", "S", "Hf", "S", "S", "Hf", "S", "S", "Hf", "S", "S", "Fe", "Fe", "Fe", "Fe", "Fe", "Fe", "Fe", "Fe", "Fe", "Fe", "Fe", "Fe", "Fe", "Fe", "Fe", "Fe", "Fe", "Fe", "Fe", "Fe", "Fe", "Fe", "Fe", "Fe", "Fe", "Fe", "Fe", "Fe", "Fe", "Fe", "Fe", "Fe", "Fe", "Fe", "Fe", "Fe", "Fe", "Fe", "Fe", "Fe", "Fe", "Fe", "Fe", "Fe", "Fe", "Fe", "Fe", "Fe"], "positions_A": [[-4.93, -0.078, 19.597], [-5.05, 2.042, 20.936], [-3.17, 1.064, 17.947], [-6.832, 3.049, 19.329], [-6.811, 5.123, 20.851], [-4.888, 4.132, 18.121], [-1.307, -0.062, 19.398], [-1.277, 1.985, 20.892], [0.581, 0.854, 17.966], [-3.163, 3.05, 19.636], [-3.073, 5.2, 20.952], [-1.47, 4.105, 17.984], [0.116, -0.469, 16.04], [-0.589, 3.403, 16.067], [-1.79, 1.016, 16.072], [-2.437, 4.94, 16.052], [-3.615, 2.585, 16.056], [-4.22, 0.249, 16.08], [-5.3, 4.25, 16.014], [-6.158, 1.806, 16.068], [-5.904, 0.393, 14.27], [-6.812, 4.326, 14.27], [-0.454, 1.966, 14.27], [-1.362, 5.9, 14.27], [-2.271, 3.54, 14.27], [-3.179, 1.18, 14.27], [-4.087, 5.113, 14.27], [-4.996, 2.753, 14.27], [-4.542, 0.787, 12.396], [-5.45, 4.72, 12.396], [-6.358, 2.36, 12.396], [0.0, 0.0, 12.396], [-0.908, 3.933, 12.396], [-1.817, 1.573, 12.396], [-2.725, 5.506, 12.396], [-3.633, 3.146, 12.396], [-3.179, 1.18, 10.567], [-4.087, 5.113, 10.567], [-4.996, 2.753, 10.567], [-5.904, 0.393, 10.567], [-6.812, 4.326, 10.567], [-0.454, 1.966, 10.567], [-1.362, 5.9, 10.567], [-2.271, 3.54, 10.567], [-1.817, 1.573, 8.736], [-2.725, 5.506, 8.736], [-3.633, 3.146, 8.736], [-4.542, 0.787, 8.736], [-5.45, 4.72, 8.736], [-6.358, 2.36, 8.736], [0.0, 0.0, 8.736], [-0.908, 3.933, 8.736], [-0.454, 1.966, 7.0], [-1.362, 5.9, 7.0], [-2.271, 3.54, 7.0], [-3.179, 1.18, 7.0], [-4.087, 5.113, 7.0], [-4.996, 2.753, 7.0], [-5.904, 0.393, 7.0], [-6.812, 4.326, 7.0]]}, "structure_after_dft": {"cell_A": [[0.0, 6.293, 0.0], [-7.266, 0.0, 0.0], [0.0, 0.0, 27.952]], "symbols": ["Hf", "S", "S", "Hf", "S", "S", "Hf", "S", "S", "Hf", "S", "S", "Fe", "Fe", "Fe", "Fe", "Fe", "Fe", "Fe", "Fe", "Fe", "Fe", "Fe", "Fe", "Fe", "Fe", "Fe", "Fe", "Fe", "Fe", "Fe", "Fe", "Fe", "Fe", "Fe", "Fe", "Fe", "Fe", "Fe", "Fe", "Fe", "Fe", "Fe", "Fe", "Fe", "Fe", "Fe", "Fe", "Fe", "Fe", "Fe", "Fe", "Fe", "Fe", "Fe", "Fe", "Fe", "Fe", "Fe", "Fe"], "positions_A": [[-5.449, 0.087, 19.537], [-5.477, 2.094, 21.258], [-3.492, 1.296, 18.341], [-7.252, 3.276, 19.91], [-7.173, 5.414, 21.202], [-5.312, 4.081, 18.471], [-1.782, 0.14, 19.913], [-1.754, 2.201, 21.398], [-0.116, 1.292, 18.342], [-3.62, 3.303, 20.146], [-3.688, 5.494, 21.276], [-1.917, 4.314, 18.466], [0.03, -0.013, 16.459], [-0.907, 3.928, 16.401], [-1.81, 1.536, 16.496], [-2.705, 5.506, 16.465], [-3.629, 3.154, 16.574], [-4.564, 0.758, 16.419], [-5.438, 4.746, 16.388], [-6.359, 2.379, 16.493], [-5.904, 0.393, 14.44], [-6.812, 4.326, 14.44], [-0.454, 1.966, 14.44], [-1.362, 5.9, 14.44], [-2.271, 3.54, 14.44], [-3.179, 1.18, 14.44], [-4.087, 5.113, 14.44], [-4.996, 2.753, 14.44], [-4.542, 0.787, 12.418], [-5.45, 4.72, 12.418], [-6.358, 2.36, 12.418], [0.0, 0.0, 12.418], [-0.908, 3.933, 12.418], [-1.817, 1.573, 12.418], [-2.725, 5.506, 12.418], [-3.633, 3.146, 12.418], [-3.179, 1.18, 10.39], [-4.087, 5.113, 10.39], [-4.996, 2.753, 10.39], [-5.904, 0.393, 10.39], [-6.812, 4.326, 10.39], [-0.454, 1.966, 10.39], [-1.362, 5.9, 10.39], [-2.271, 3.54, 10.39], [-1.817, 1.573, 8.367], [-2.725, 5.506, 8.367], [-3.633, 3.146, 8.367], [-4.542, 0.787, 8.367], [-5.45, 4.72, 8.367], [-6.358, 2.36, 8.367], [0.0, 0.0, 8.367], [-0.908, 3.933, 8.367], [-0.454, 1.966, 6.365], [-1.362, 5.9, 6.365], [-2.271, 3.54, 6.365], [-3.179, 1.18, 6.365], [-4.087, 5.113, 6.365], [-4.996, 2.753, 6.365], [-5.904, 0.393, 6.365], [-6.812, 4.326, 6.365]]}}], "notes_on_the_results": {"notes": ["the sheet is chemically bound, by over 1 J/m², so mixed states may lie in its gap, and the barriers only say where the free sheet's edges would lie"]}, "run_times": ["starting structure from the learned potential PET-MAD, 2 runs (52 to 60 atoms): 42 to 59 s each on 16 vCPUs (AMD EPYC).", "r²SCAN+rVV10 relaxation in our DFT code, 2 runs (52 to 60 atoms): 1,823 to 2,931 s each on 60 vCPUs (AMD EPYC, Intel Xeon).", "r²SCAN+rVV10 single point in our DFT code, 2 runs (52 to 60 atoms): 331 to 1,134 s each on 60 vCPUs (AMD EPYC, Intel Xeon).", "r²SCAN+rVV10 single points on the whole and its two parts in our DFT code, 2 runs (52 to 60 atoms): 156 to 398 s each on 60 vCPUs (AMD EPYC)."]}